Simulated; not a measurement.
{"formula": "V6O13", "space_group": "C2/m", "property": "relaxed structure and ground state", "method": {"name": "rev-vdW-DF2", "program": "VASP 6.6.1", "in_general": "The crystal is relaxed with density functional theory in VASP, a plane-wave PAW code, using rev-vdW-DF2, a nonlocal van der Waals functional, with spin. DFT starts from a learned potential's guess (PET-MAD or PET-OMat) where that lies near the starting structure, and from the starting structure too where the guess goes far. A few collinear magnetic orders are tried wherever a moment survives, and the relaxation keeps the starting symmetry unless such an order lowers it. All this is at 0 K, for perfectly ordered crystals, without zero-point energy, spin–orbit coupling or a Hubbard U. VASP gives the energies, forces and stresses, and our own optimiser moves the atoms and the cell, with the stress corrected for the finite cutoff.", "caveats": ["This functional's exchange is a GGA's, which makes a magnetic insulator's gap far too narrow, or closes it. In our test rev-vdW-DF2 gave NiCl₂ 1.0 eV, where HSE06 gave 4.2.", "The ground state's runs didn't search the filling of the open d or f shell, so a state of lower energy, perhaps with a gap, may have been missed."]}, "notes": ["This functional's exchange is a GGA's, which makes a magnetic insulator's gap far too narrow, or closes it. In our test rev-vdW-DF2 gave NiCl₂ 1.0 eV, where HSE06 gave 4.2."], "structure": {"cell": {"a": 11.874, "b": 3.673, "c": 10.132, "beta": 100.73}, "sites": [["V", "4i", 0.0887, 0, 0.6366], ["V", "4i", 0.1472, 0, -0.0028], ["V", "4i", 0.2096, 0, 0.3625], ["O", "2a", 0, 0, 0], ["O", "4i", 0.0643, 0, 0.4082], ["O", "4i", 0.1143, 0, 0.8042], ["O", "4i", 0.1769, 0, 0.1974], ["O", "4i", 0.2537, 0, 0.5951], ["O", "4i", 0.3207, 0, 0.9992], ["O", "4i", 0.3796, 0, 0.3863]], "relaxed_in": "rev-vdW-DF2", "starting_structure": "a measured one from the Crystallography Open Database", "before_relaxation": {"space_group": "C2/m", "cell": {"a": 11.922, "b": 3.68, "c": 10.138, "beta": 100.87}, "sites": [["V", "4i", 0.0874, 0, 0.6369], ["V", "4i", 0.1482, 0, 0.0004], ["V", "4i", 0.2132, 0, 0.3651], ["O", "2a", 0, 0, 0], ["O", "4i", 0.0626, 0, 0.4086], ["O", "4i", 0.114, 0, 0.8031], ["O", "4i", 0.1782, 0, 0.2006], ["O", "4i", 0.251, 0, 0.5923], ["O", "4i", 0.3212, 0, 0.9948], ["O", "4i", 0.3819, 0, 0.3878]]}}, "values": {"volume_Å3_per_atom": 11.43, "density_g_per_cm3": 3.93, "formation_energy_eV_per_atom": -2.498, "band_gap_eV": 0.0, "magnetic_order": "antiferromagnetic", "net_spin_moment_μB_per_formula_unit": 0.0, "largest_atomic_spin_moment_μB": 0.7}, "measured": ["Measured at an unlisted temperature: a = 11.922 Å, b = 3.680 Å, c = 10.138 Å and β = 100.87° (Dernier, Materials Research Bulletin 9, 955, 1974; COD 1542187). The relaxed volume is 0.6% smaller. In the measured cell, the relaxed fractional coordinates put every atom within 0.05 Å of its measured place."], "notes_on_the_results": {"notes": ["Relaxed V₆O₁₃: space group C2/m, 19 atoms in the primitive cell, 11.43 Å³ per atom, 3.93 g/cm³", "Neighbours: V1 and V2 have 6 O at 1.67 to 2.28 Å [VO₆ octahedron, uneven bonds, angles 75 to 104°]. V3 has 6 O (1 at 1.65, 4 at 1.87 to 1.99 and 1 at 2.32 Å) [VO₆ octahedron, uneven bonds, angles 77 to 103°]. O1 has 2 V at 1.75 Å (180° apart). O2 has 3 V (1 at 1.79, 1 at 1.87 and 1 at 2.28 Å, the nearest two 151° apart). O3 and O4 have 2 V (1 at 1.65 to 1.67 and 1 at 1.92 to 1.99 Å) (177 to 179° apart). O5 has 4 V (2 at 1.92, 1 at 2.08 and 1 at 2.32 Å). O6 and O7 have 3 V at 1.87 to 2.06 Å. The shortest V–V distance is 3.02 Å.", "Formation energy: −2.498 eV per atom, from bcc V (space group Im-3m) and O₂ molecules.", "Magnetism: undecided, since a lower state was reached whose orders weren't searched. The results here are for the lowest of those that were, which is antiferromagnetic, with no net moment. Spins are parallel out to 3.05 Å, and opposed in all of the V1–V1 pairs at 3.15 Å and in all of the V3–V3 pairs at 3.33 Å. The spins form (001) layers 2.7 to 3.6 Å apart, three up and three down. The pairs that O bridges at over 140° are V–O–V at 3.51 to 3.67 Å (147 to 180°), all parallel. The moments within atomic spheres, whose radii are about 0.4 of each atom's shortest bond and so grow with it, are V1 ±0.38, V2 ±0.70, V3 ±0.45, O1 ±0.11, O2 ±0.05, O3 ±0.05, O4 ±0.05, O6 ±0.05 μB.", "This is the lowest state, but for one that is told of below, found from 47 collinear starts. On the structure relaxed from parallel spins, rougher runs with fewer k-points give the states these energies in meV per V, by the share of pairs that are opposed: all of V1–V3 at 3.02 Å, none of V1–V1 at 3.15 Å, none of V1–V2 at 3.57 Å and none of V2–V3 at 3.62 Å, −19.0; all of V1–V3 at 3.02 Å, all of V1–V1 at 3.15 Å, none of V1–V2 at 3.57 Å and none of V2–V3 at 3.62 Å, −18.4; parallel, −16.6; this order (none of V1–V3 at 3.02 Å, all of V1–V1 at 3.15 Å, none of V1–V2 at 3.57 Å and none of V2–V3 at 3.62 Å), −16.0; no moments, 0. With each relaxed and with the full k-points, this state lies 25 meV per V below the state without moments. The order that is lowest in the list ends 0.2 meV per V above this one. The list leaves out further states, from −14.2 up.", "Relaxed from the opposed order's symmetrised structure and larger moments, the crystal reaches a state with parallel spins that lies 0.1 meV per V below this one. The orders weren't searched there, so none is settled, and no difference between them is counted.", "Band gap (rev-vdW-DF2): none, so it is a metal. The density of states at the Fermi level, averaged over about 0.1 eV, is 0.40 per eV per atom."]}, "run_times": {"this_calculation": ["VASP, rev-vdW-DF2 single point, 58 runs: from 89 s (19 atoms, 96 k-points, light settings) to 2.7 h (38 atoms, 48 k-points, spin-polarised, light settings) on 32 vCPUs, summing to 12 h.", "The learned potential PET-OMat, finite-difference Hessian to precondition DFT's relaxation, 12 runs: from 8 s (19 atoms) to 22 s (38 atoms) on 4 vCPUs, summing to 3.0 min.", "VASP, rev-vdW-DF2 relaxation, 12 runs (spin-polarised): from 16 min (19 atoms, 108 k-points, 4 steps) to 2.6 h (38 atoms, 54 k-points, 5 steps) on 32 vCPUs, summing to 13 h.", "VASP, rev-vdW-DF2 single point with band energies (38 atoms, 144 k-points, bands at 105 k-points, spin-polarised): 93 min on 32 vCPUs (AMD EPYC).", "Together these used 865 vCPU-hours."]}}